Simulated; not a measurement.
{"reaction": "Fe(CO)4(py) → Fe(CO)4 + pyridine", "what": "Loss of py from tetracarbonyl(pyridine)iron as a neutral molecule, in the gas", "ligands": {"CO": "carbonyl", "py": "pyridine"}, "about": "Each species is calculated as one uncharged molecule in vacuum, in its lowest form found, whatever its form in a real solid, liquid or vapour. Molecules are chosen to fill series, and some have never been made.", "series": ["Loss of L from Fe(CO)4L as a neutral molecule, in the gas"], "method": {"program": "The DFT code, in Gaussian basis sets, with all electrons and scalar relativity (X2C).", "structures": "Shapes, conformers and spins were searched with the learned potential OrbMol-v2. The lowest few of each spin were then relaxed in PBE0-D3(BJ), which also gave the harmonic vibrations. That used x2c-TZVPPall on C and H, and the energies' basis on other atoms.", "energies": "Single points on those structures, each with a search for lower electronic states, in x2c-TZVPPall (quadruple zeta from K on) with added diffuse functions, and with no counterpoise correction. Open shells are unrestricted, and so is a singlet where that lowers it. Each species has the spin that is lowest in ωB97M-V, which is the main method. ωB97M(2) is a double hybrid. Its second-order term can fail badly for a partly filled d shell, above all in the first row.", "CCSD(T)": "On restricted Hartree–Fock orbitals, in x2c-TZVPPall, plus MP2's change on going to x2c-QZVPPall with added diffuse functions. Hf to Hg instead have cc-pwCVTZ-PP and cc-pwCVQZ-PP, with core potentials. The valence is correlated, with any shells just under it, and the rest is frozen. It isn't extrapolated to a complete basis.", "thermal_terms": "An ideal gas at 1 bar, of rigid rotors with PBE0-D3(BJ)'s unscaled harmonic vibrations. The entropy of modes under about 100 cm⁻¹ is damped by Grimme's formula. Only one conformer counts, so entropies and free energies of floppy molecules are rough. All the methods share these terms, and the spin–orbit shift.", "charges_and_bond_orders": "Intrinsic charges and spin populations come from the DFT code's own form of intrinsic atomic orbitals, and bond orders are Wiberg–Mayer indices in similar orbitals.", "spin_orbit_coupling": "Only degenerate radicals' first-order lowering is counted, from their PBE0 orbitals, or for a free atom from the DFT code's built-in PBE atom."}, "check_against_measurements": "On 25 measured binding enthalpies of neutral ligands (mostly CO on transition metals, and amines and ethers on group 13), ωB97M-V is off by a mean of 13 kJ/mol (12%), and misses the marks that were set beforehand. Its changes between like molecules are 52% off, and 23 of the 27 clear ones have the right sign. The other methods' mean errors are PBE0-D3(BJ) 14% (a miss), r²SCAN-D4 17% (a miss), ωB97M(2) 27% (a miss), CCSD(T) 9.9% on 18. CCSD(T)'s leaves out 2 cases with a free Cu atom or opposed spins, withheld by a rule made after this check showed that such values can be far off.", "check_of_the_search": "Of 139 random reactions that were searched again, with 2.5 times the effort and other random starts, 0 of 263 species and 2 of 32 saddles came out over 4 kJ/mol lower. The largest fall in a barrier was 41 kJ/mol (13%). The reaction enthalpies moved by a mean of 0.1 kJ/mol (0.04%). That leaves out 1 whose repeat hadn't ended.", "doubts": ["Some of these results are doubtful; see the notes after them."], "products_less_reactants": {"enthalpy_at_298_K_kJ_per_mol": {"ωB97M-V": 101.7, "PBE0-D3(BJ)": 105.9, "r²SCAN-D4": 127.8, "ωB97M(2)": 199.6, "CCSD(T)": 151.6}, "agreement": "The 5 values agree on its sign. They span 98 kJ/mol, or 96% of ωB97M-V's.", "its_parts_kJ_per_mol": {"ωB97M-V electronic energy": 112.2, "spin–orbit shift": 0.0, "PBE0-D3(BJ) zero-point energy": -11.7, "heating to 298 K": 1.2}, "PBE0-D3(BJ)_entropy_at_298_K_J_per_mol_K": 189, "ωB97M-V_Gibbs_energy_at_1_bar_kJ_per_mol": {"298 K": 46, "500 K": 5, "700 K": -34}, "D3(BJ)_dispersion's_part_of_PBE0's_value_kJ_per_mol": 21.4}, "the_broken_bond_in_PBE0-D3(BJ)": {"ligand": "py", "distances_Å": {"Fe–N": 2.042}, "bond_order": 0.32, "relaxed_force_constant_N_per_m": 142, "ligand's_intrinsic_charge_e": 0.21, "ligand's_Bader_charge_e": 0.13, "electronic_energy_to_part_the_unrelaxed_fragments_kJ_per_mol": 191, "their_relaxation_afterwards_kJ_per_mol": {"the rest": -74, "the ligand": -1}}, "ceilings_on_the_rate": {"method": "A rough ceiling, as no path was searched: the equilibrium constant, times the rate at which the two products would rejoin if every collision of hard spheres 5 Å across did so, and at most kT/h. A barrier to rejoining, a change of spin or the need to line up makes the real rate lower, perhaps by powers of ten. It's the forward rate alone, in the high-pressure limit, so a small molecule at a reactor's pressure can be far slower, and a surface far faster. The rates aren't checked against measurements, and an error of 10 kJ/mol changes one 8-fold at 300 °C. The methods share their entropies, whose error can be tenfold too, and isn't in the spread.", "200 °C": {"log10_of_the_rate_per_s": {"ωB97M-V": 8.5, "PBE0-D3(BJ)": 8.1, "r²SCAN-D4": 5.7, "ωB97M(2)": -2.3, "CCSD(T)": 3.0}, "spread_across_methods_in_powers_of_ten": 10.8, "in_ωB97M-V": {"set_by": "the products' parting", "ΔH_kJ_per_mol": 100, "log10_of_the_prefactor_of_exp(−ΔH/RT)_per_s": 19.6}}, "300 °C": {"log10_of_the_rate_per_s": {"ωB97M-V": 10.5, "PBE0-D3(BJ)": 10.1, "r²SCAN-D4": 8.1, "ωB97M(2)": 1.6, "CCSD(T)": 5.9}, "spread_across_methods_in_powers_of_ten": 8.9, "in_ωB97M-V": {"set_by": "the products' parting", "ΔH_kJ_per_mol": 99, "log10_of_the_prefactor_of_exp(−ΔH/RT)_per_s": 19.5}}, "400 °C": {"log10_of_the_rate_per_s": {"ωB97M-V": 11.9, "PBE0-D3(BJ)": 11.6, "r²SCAN-D4": 9.9, "ωB97M(2)": 4.3, "CCSD(T)": 8.0}, "spread_across_methods_in_powers_of_ten": 7.6, "in_ωB97M-V": {"set_by": "the products' parting", "ΔH_kJ_per_mol": 98, "log10_of_the_prefactor_of_exp(−ΔH/RT)_per_s": 19.5}}}, "species": [{"species": "Fe(CO)4(py)", "name": "tetracarbonyl(pyridine)iron", "formula": "C9H5FeNO4", "spin": "singlet", "spins_tried": ["singlet", "triplet"], "starts_relaxed": {"by the learned potential": 30, "by DFT, until clearly higher": 3}, "in_PBE0-D3(BJ)": {"bonds_to_the_centre": [{"ligand": "CO", "count": 3, "distances_Å": {"Fe–C": 1.786}, "bond_order": 0.8, "relaxed_force_constant_N_per_m": 278, "ligand's_intrinsic_charge_e": -0.21}, {"ligand": "CO", "count": 1, "distances_Å": {"Fe–C": 1.758}, "bond_order": 0.9, "relaxed_force_constant_N_per_m": 329, "ligand's_intrinsic_charge_e": -0.1}, {"ligand": "py", "count": 1, "distances_Å": {"Fe–N": 2.042}, "bond_order": 0.32, "relaxed_force_constant_N_per_m": 142, "ligand's_intrinsic_charge_e": 0.21}], "angles_degrees": {"C–Fe–C": [89, 90, 118, 119, 123], "C–Fe–N": [88, 89, 94, 176]}, "centre's_charge_e": {"intrinsic": 0.55, "Bader": 0.78}, "dipole_moment_D": 6.61, "highest_filled_level_eV": -6.17, "orbital_gap_eV": 4.15, "zero_point_energy_kJ_per_mol": 331.3, "entropy_at_298_K_J_per_mol_K": 506, "strongest_harmonic_infrared_bands_[cm⁻¹,km/mol]": [[661, 199], [667, 60], [2055, 2672], [2084, 523], [2153, 416]], "atoms_Å": "Fe 0.000 0.000 0.000; C 0.164 1.425 -1.065; O 0.262 2.333 -1.754; C 1.393 -0.829 0.753; O 2.281 -1.365 1.234; C 0.141 -1.054 -1.400; O 0.241 -1.735 -2.309; C -1.639 -0.637 0.291; O -2.687 -1.077 0.435; C -1.052 1.307 2.486; C -1.059 2.159 3.574; C 0.020 3.000 3.780; C 1.069 2.950 2.878; C 0.999 2.070 1.815; N -0.044 1.256 1.610; H -1.884 0.642 2.308; H -1.907 2.152 4.245; H 0.045 3.678 4.624; H 1.940 3.581 2.986; H 1.799 2.002 1.092"}}, {"species": "Fe(CO)4", "name": "tetracarbonyliron", "formula": "C4FeO4", "spin": "triplet", "⟨S²⟩_in_ωB97M-V": 2.028, "spins_tried": ["singlet", "triplet"], "electronic_energies_of_other_low_spins_over_this_one_kJ_per_mol": {"singlet": {"ωB97M-V": 43.4, "PBE0-D3(BJ)": 39.7, "r²SCAN-D4": 29.1, "ωB97M(2)": -34.8}}, "starts_relaxed": {"by the learned potential": 34, "by DFT, until clearly higher": 4}, "in_PBE0-D3(BJ)": {"bonds_to_the_centre": [{"ligand": "CO", "count": 2, "distances_Å": {"Fe–C": 1.818}, "bond_order": 0.77, "relaxed_force_constant_N_per_m": 229, "ligand's_intrinsic_charge_e": -0.17}, {"ligand": "CO", "count": 2, "distances_Å": {"Fe–C": 1.844}, "bond_order": 0.74, "relaxed_force_constant_N_per_m": 212, "ligand's_intrinsic_charge_e": -0.13}], "angles_degrees": {"C–Fe–C": [97, 99, 151]}, "centre's_charge_e": {"intrinsic": 0.59, "Bader": 0.76}, "centre's_intrinsic_spin_population": 1.63, "dipole_moment_D": 1.11, "highest_filled_level_eV": -6.86, "orbital_gap_eV": 3.75, "zero_point_energy_kJ_per_mol": 85.5, "entropy_at_298_K_J_per_mol_K": 413, "strongest_harmonic_infrared_bands_[cm⁻¹,km/mol]": [[439, 44], [526, 64], [559, 83], [2094, 1078], [2106, 2734]], "atoms_Å": "Fe 0.000 0.000 0.000; C 0.174 -1.719 -0.566; O 0.274 -2.796 -0.920; C -1.809 0.006 0.181; O -2.941 0.002 0.293; C 0.143 0.866 -1.621; O 0.186 1.359 -2.643; C 0.480 -0.215 1.768; O 0.734 -0.396 2.859"}}, {"species": "pyridine", "name": "pyridine", "formula": "C5H5N", "smiles": "c1ccncc1", "spin": "singlet"}], "notes_on_the_results": {"doubts": ["ωB97M-V's reaction energy is 50 kJ/mol below CCSD(T)'s 162 (both electronic), so the main value is unsure.", "The reaction energy by ωB97M(2) lies 72 kJ/mol outside the range of ωB97M-V, PBE0-D3(BJ) and r²SCAN-D4. Either side may be wrong, as where one determinant describes a species badly.", "The methods disagree on the spin of Fe(CO)4: the singlet is lower in ωB97M(2). Every value is for the triplet.", "CCSD(T) is unsure for Fe(CO)4, whose T1 diagnostic is 0.046."]}, "run_times": ["search over shapes, conformers and spins, with the learned potential OrbMol-v2, 3 runs (9 to 20 atoms): 12 to 231 s each on 4 vCPUs (AMD EPYC).", "PBE0-D3(BJ) relaxations and vibrations, in the DFT code (20 atoms): 1,076 s on 16 vCPUs (Intel Xeon).", "single points in four functionals, with PBE0's charges and bond orders, in the DFT code (20 atoms): 405 s on 16 vCPUs (AMD EPYC).", "PBE0-D3(BJ) relaxations and vibrations, in the DFT code, 2 runs (9 to 11 atoms): 23 to 2,330 s each on 4 vCPUs (AMD EPYC).", "single points in four functionals, with PBE0's charges and bond orders, in the DFT code, 3 runs (9 to 11 atoms): 44 to 347 s each on 4 vCPUs (AMD EPYC).", "CCSD(T) in a triple-zeta basis, and MP2 in a quadruple-zeta one, in the DFT code (20 atoms): 60 s on one H200.", "CCSD(T) in a triple-zeta basis, and MP2 in a quadruple-zeta one, in the DFT code, 2 runs (9 to 11 atoms): 17 to 1,869 s each on 16 vCPUs (AMD EPYC).", "PBE0-D3(BJ) single points of the two unrelaxed fragments, in the DFT code (9 atoms): 15 s on 8 vCPUs (AMD EPYC)."]}